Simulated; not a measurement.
{"formula": "Na8Sb2Po", "space_group": "Immm", "property": "electric field gradients and quadrupole couplings", "method": {"name": "r²SCAN+rVV10", "program": "dft", "known_error": "In our tests on 74 crystals, 83 quadrupole couplings of various elements lay typically 10% from the measured ones, and within 25% four times in five, though small ones can be far off."}, "notes": ["The gradients are for atoms at rest. Vzz is the tensor's principal value of largest size. A coupling is the size of eQVzz/h, for the isotope's tabulated quadrupole moment Q (Stone, IAEA, INDC(NDS)-0833, 2021). A site's number counts its element's sites in the structure's order.", "Spin–orbit coupling is left out, which can move the gradients at and beside Sb and Po. In our tests it moved some heavy elements' by next to nothing, and Bi's in Bi₂Se₃ by over half.", "We haven't compared a gradient at Po with measurement, so the known error doesn't cover it.", "The remaining notes are on the crystal's structure and ground state.", "Nearly all the compounds of Po from which the hull is built are copies of like elements' compounds, so a missing competing phase is likelier than usual.", "Without spin–orbit coupling, a narrow gap in r²SCAN+rVV10 of a compound of Sb, Te, Hg or Tl can be too wide as well as too narrow."], "caution": "Some of these results are doubtful; see the notes after them.", "structure": {"cell": {"a": 5.227, "b": 7.487, "c": 15.721}, "sites": [["Na", "4g", 0, 0.2891, 0], ["Na", "4i", 0, 0, 0.177], ["Na", "8l", 0, 0.2299, 0.3422], ["Sb", "4j", 0.5, 0, 0.3211], ["Po", "2b", 0, 0.5, 0.5]], "relaxed_in": "r²SCAN+rVV10", "starting_structure": "a guess, made by putting other elements into another crystal's structure, with its cell estimated from like compounds, by learned potentials and a fit to DFT's volumes"}, "values": {"sites": {"Na1": {"Vzz_1e21_V_per_m2": -0.97, "asymmetry": 0.23, "isotope": "23Na", "quadrupole_coupling_size_MHz": 2.43, "highest_NQR_line_MHz": 1.22}, "Na2": {"Vzz_1e21_V_per_m2": -0.25, "asymmetry": 0.76, "isotope": "23Na", "quadrupole_coupling_size_MHz": 0.622, "highest_NQR_line_MHz": 0.34}, "Na3": {"Vzz_1e21_V_per_m2": 0.46, "asymmetry": 0.95, "isotope": "23Na", "quadrupole_coupling_size_MHz": 1.16, "highest_NQR_line_MHz": 0.661}, "Sb": {"Vzz_1e21_V_per_m2": -5.13, "asymmetry": 0.37, "Vzz_axis": "along a", "isotope": "121Sb", "quadrupole_coupling_size_MHz": 67.3, "highest_NQR_line_MHz": 19.7}, "Po": {"Vzz_1e21_V_per_m2": 16.4, "asymmetry": 0.41}}}, "ground_state": {"method": "r²SCAN+rVV10", "program": "dft", "energy_above_hull_meV_per_atom": 9, "magnetic_order": "none"}, "notes_on_the_results": {"notes": ["By Löwdin's projections, Sb's p orbital along the axis of Vzz holds 1.62 electrons, and the two across it 1.59 each on average. These counts move charge from anions to cations, so they compare only between sites with like neighbours, and to about 0.03 electron. In our tests an imbalance of under 0.2 electron followed the gradient poorly.", "Where the asymmetry is near 1, Vzz's sign and axis say little."]}, "run_times": {"this_property": ["r²SCAN+rVV10 single point with electric field gradients (11 atoms, 135 k-points): 37 s on 4 vCPUs (Intel Xeon).", "r²SCAN+rVV10 single point (11 atoms, 135 k-points): 48 s on 4 vCPUs (Intel Xeon).", "Together these used 5.7 vCPU-minutes."]}}